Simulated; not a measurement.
{"formula": "CuAg5Au2", "space_group": "Pbam", "property": "Bader charges", "method": {"name": "r²SCAN, with Bader's analysis of the density", "program": "our DFT code", "known_error": "In our tests on over 100 crystals, our DFT code's and VASP's mean charges of an element differed by 0.01 e in the median, and by about 0.3 e at most, in perchlorates, where our DFT code's match a calculation with all the electrons."}, "notes": ["Sites are numbered by element in the order of the structure's list, and are given only where an element's atoms differ by 0.05 e or more.", "A Bader charge is not an oxidation state: in a salt it's usually smaller, and in an alloy it also counts how the atoms share the space.", "Our own script averages the atoms' charges, and gives any maximum of the density on a bond between two like atoms of a non-metal or metalloid to those atoms.", "Electrons between the atoms, as in an electride, count as an atom's unless the density has a maximum there.", "The values leave out spin–orbit coupling."], "values": {"mean_charges_e": {"Cu": 0.26, "Ag": 0.08, "Au": -0.34}, "charges_of_unlike_sites_e": {"Ag1": 0.12, "Ag2": 0.11, "Ag3": 0.04}, "mean_basin_volumes_Å3": {"Cu": 12.0, "Ag": 16.5, "Au": 19.3}}, "structure": {"cell": {"a": 7.616, "b": 12.044, "c": 2.903}, "sites": [["Cu", "2a", 0, 0, 0], ["Ag", "2c", 0, 0.5, 0], ["Ag", "4g", 0.0038, 0.2623, 0], ["Ag", "4h", 0.2327, 0.1217, 0.5], ["Au", "4h", 0.2254, 0.8813, 0.5]], "relaxed_in": "r²SCAN", "starting_structure": "a calculated one from the Alexandria database"}, "ground_state": {"method": "r²SCAN", "program": "our DFT code", "energy_above_hull_meV_per_atom": 38, "magnetic_order": "none"}, "run_times": {"this_property": ["Our DFT code, r²SCAN single point with Bader charges (16 atoms, 330 k-points): 41 s on 16 vCPUs (Intel Xeon)."]}}